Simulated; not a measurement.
{"formula": "AgCuCl6", "space_group": "P-1", "property": "effective masses", "method": {"name": "r²SCAN+rVV10 without spin–orbit coupling or phonons, as the bare bands' conductivity masses, averaged over each edge's carriers at 300 K", "program": "The DFT code and BoltzTraP2 26.3.1"}, "notes": ["A carrier's mass is the harmonic mean over directions.", "The distance to the next band is the least at one k-point, among the states within 0.1 eV of the edge.", "The moments are held in their order, which a real crystal may have lost at 300 K. Another order, even of nearly the same energy, can halve or double a heavy mass.", "Values are capped at 50 mₑ. A heavier mass is only rough, and the interpolation's noise can make it far too light.", "The remaining notes are on the crystal's structure and ground state.", "r²SCAN binds monovalent Cu in halides too weakly against divalent Cu and the metal, by 0.3 to 0.5 eV for each Cu atom in our tests against measurement. So it makes the real CuCl, CuBr and CuI unstable, and halides with less Cu too stable.", "Without a U, the gap in r²SCAN+rVV10 of a compound with moments on an open d shell can be several times too narrow.", "r²SCAN+rVV10 can choose the wrong magnetic order, or give one to a crystal that really has none."], "caution": "Some of these results are doubtful; see the notes after them.", "structure": {"cell": {"a": 5.947, "b": 6.76, "c": 6.318, "alpha": 108.47, "beta": 113.03, "gamma": 101.07}, "sites": [["Ag", "1a", 0, 0, 0], ["Cu", "1c", 0, 0.5, 0], ["Cl", "2i", 0.0874, 0.2176, 0.7816], ["Cl", "2i", 0.2051, 0.7326, 0.8848], ["Cl", "2i", 0.4766, 0.3741, 0.549]], "relaxed_in": "r²SCAN+rVV10", "starting_structure": "a calculated one from the Alexandria database"}, "values": {"electron_mass_mₑ": 3.6, "electron_masses_by_direction_mₑ": {"along b": 1.3, "at 12° from [10−1]": 17, "at 19° from the normal to the bc plane": "over 50"}, "electron_density_of_states_mass_mₑ": 9.1, "effective_density_of_conduction_states_at_300_K_per_cm3": 6.9e+20, "distance_to_the_next_conduction_band_of_its_spin_eV": 0.4, "hole_mass_mₑ": 3.1, "hole_masses_by_direction_mₑ": {"at 2° from b": 1.1, "at 14° from [10−1]": 20, "at 18° from the normal to the bc plane": "over 50"}, "hole_density_of_states_mass_mₑ": 7.9, "effective_density_of_valence_states_at_300_K_per_cm3": 5.6e+20, "distance_to_the_next_valence_band_of_its_spin_eV": 0.17}, "ground_state": {"method": "r²SCAN+rVV10", "program": "dft", "energy_above_hull_meV_per_atom": 55, "magnetic_order": "antiferromagnetic"}, "notes_on_the_results": {"notes": ["Electrons: 1.32 mₑ along b, 17.4 at 12° from [10−1] and 140 at 19° from the normal to the bc plane, with a harmonic mean of 3.65. Their density-of-states mass, with all bands and valleys, is 9.09 mₑ. At the edge's own wavevector, the next band of its spin lies 0.48 eV higher. Among the states within 0.1 eV of the edge, that vertical distance falls to about 0.40 eV.", "Holes: 1.08 mₑ at 2° from b, 19.7 at 14° from [10−1] and 160 at 18° from the normal to the bc plane, with a harmonic mean of 3.06. Their density-of-states mass, with all bands and valleys, is 7.94 mₑ. At the edge's own wavevector, the next band of its spin lies 0.27 eV lower. Among the states within 0.1 eV of the edge, that vertical distance falls to about 0.17 eV.", "The gap of these bands, 0.61 eV, is well under HSE06's, 1.61, but HSE06 can overstate the gaps of such compounds, so either may be the nearer.", "The magnetic cell is twice as large as the crystal's primitive cell. That folds the bands, so the next band can be the same one, brought from another wavevector."], "on_the_method": {"known_error": "We have no test on magnets or on bands as narrow as its electrons' and holes', whose masses depend strongly on the functional, and whose real carriers often hop as small polarons."}}, "run_times": {"this_property": ["r²SCAN+rVV10 single point with band energies, 6 runs (16 atoms, 120 k-points, spin-polarised): from 41 s (bands at 1 k-point) to 3.4 min (bands at 320 k-points) on 16 vCPUs (Intel Xeon), summing to 12 min.", "BoltzTraP2, band interpolation and Boltzmann transport (16 atoms, 8 bands, 594 irreducible k-points): 7 s on 4 vCPUs (Intel Xeon).", "Together these used 3.2 vCPU-hours."]}}